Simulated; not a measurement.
{"formula": "Zr2Au", "space_group": "I4/mmm", "property": "surface energy and work function", "of": {"face": "(0 0 1)", "terminations": ["Au, with Zr at 1.87 Å beneath it as cut", "Zr, with Zr at 2.10 Å beneath it as cut"]}, "method": {"name": "r²SCAN on a slab", "program": "dft", "known_error": "In our r²SCAN tests, work functions were 0.2 eV too low on average and up to 0.7 (37 faces of 16 crystals), and five elements' mean surface energies within 21% of measurement; compounds' are untested."}, "notes": ["The surface stress is rough: in our test on one face of a metal, it went from 0.8 to 1.9 N/m with the mesh and the thickness.", "The cut breaks 36.8 Zr–Au (2.99 Å) and 9.2 Zr–Zr (3.73 Å) bonds per nm², for the two new faces together.", "The slab's two sides differ, so its energy and stress are their means, and any pair of numbers is in the order of the terminations.", "The slab is bare and stoichiometric. A learned potential (PET-OMat) chose its cut and starting positions, from which r²SCAN relaxed it, with its middle held. A reconstruction may have been missed, and no other thickness was tried.", "The values leave out spin–orbit coupling."], "caution": "The crystal's structure or ground state is in some doubt; see the notes after the results.", "structure": {"cell": {"a": 3.297, "c": 11.667}, "sites": [["Zr", "4e", 0, 0, 0.3402], ["Au", "2a", 0, 0, 0]], "relaxed_in": "r²SCAN", "starting_structure": "a measured one from the Crystallography Open Database", "slab": {"atoms": 9, "thickness_A": 17.5, "surface_cell": {"a": 3.3, "b": 3.3, "gamma": 90.0}}}, "values": {"mean_surface_energy_J_per_m2": 1.61, "work_function_eV": [4.55, 3.67], "mean_tensile_surface_stress_averaged_over_directions_N_per_m": 1.3, "outer_atoms_move_out_from_slab_middle_A": [{"Au": -0.18}, {"Zr": -0.1}]}, "ground_state": {"method": "r²SCAN", "program": "dft", "energy_above_hull_meV_per_atom": 0, "magnetic_order": "none"}, "notes_on_the_results": {"notes": ["Another cut of this face gives 1.5 J/m².", "The remaining notes are on the crystal's structure and ground state.", "Learned potentials relaxed some other structures of this formula and put them higher, and DFT didn't calculate them, so one may still be lower."]}, "run_times": {"this_property": ["The learned potential PET-OMat, first guess at the structure, which DFT may not use (3 atoms): 11 s on 4 vCPUs (AMD EPYC).", "The learned potential PET-OMat, screening and relaxations of candidate slabs, 3 runs (at most 112 atoms): from 19 s (1 face) to 2.2 min (13 faces) on 16 vCPUs, summing to 3.0 min.", "r²SCAN relaxation in a fixed cell, 5 runs (cell with vacuum): from 14 s (9 atoms, 121 k-points, 4 steps) to 81 s (15 atoms, 66 k-points, 7 steps) on 16 vCPUs (AMD EPYC), summing to 3.2 min.", "r²SCAN single point, 5 runs: from 11 s (6 atoms, 12×12×12 k-mesh) to 76 s (15 atoms, 153 k-points, cell with vacuum) on 16 vCPUs (AMD EPYC), summing to 3.4 min.", "r²SCAN single point, 5 runs: from 31 s (9 atoms, 289 k-points, cell with vacuum) to 51 s (6 atoms, 1,785 k-points) on 4 vCPUs (AMD EPYC), summing to 3.5 min.", "Together these used 2.8 vCPU-hours.", "These runs were for 5 cuts of its faces together."]}}